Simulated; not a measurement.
{"material": "amorphous Ga₂O₃ on Si₃Ge", "family": "amorphous insulators on silicon, germanium and other cubic channels", "design": {"channel": "Si3Ge", "host": "Ga", "guest": null, "share": 0.2, "nitrogen": 0}, "what": "one periodic stack of amorphous Ga₂O₃ and Si₃Ge(001), with two interfaces", "formula": "Ga56Ge24O100Si64", "method": "A stack is periodic, with two abrupt interfaces on Si₃Ge(001), and has no native oxide, interlayer, hydrogen or fixed charge. The insulator has just enough extra anions to take the electrons of the faces' cut bonds. The channel is an unstrained, ordered cell of eight atoms, and not a random alloy. The insulator was melted and quenched between the faces by the learned potential PET-MAD, with every mass set to 25 u, under restraints that keep the channel whole, its back bonds free of anions, the anions apart and the film unpolarised. Then r²SCAN relaxed it for up to about eight steps at one k-point, with the channel's inner planes held, and lined up the two sides by the potentials at their atoms. The insulator's edges are medians over 6 cells of the glass alone, which PET-MAD quenched and r²SCAN relaxed. They are from PBE0 with 1/ε∞ of exact exchange, in one snapshot of PET-MAD's zero-point and 300 K vibrations. The channel's edges are HSE06's at r²SCAN's lattice, with the valence edge raised as spin–orbit coupling raises r²SCAN's. The code is our DFT code, but for the channel's lattice and spin–orbit shift and the glass's ε∞, which are VASP's.", "check_against_measurements": {"summary": "This method failed its check, against internal photoemission from one group on 12 channels and photoemission from seven groups on silicon. Between channels, a change in the insulator's conduction edge over the channel's valence edge was 0.68 eV off (root mean square), where 0.5 was allowed and predicting no change gives 0.70. A change of insulator was 0.69 eV off for electrons, against 0.64, and 0.87 for holes, against 0.92. Without silica, both were about twice as far off as predicting no change. Against internal photoemission, the conduction edges of insulators other than silica lay 0.5 eV too low on silicon, on average, and 0.5 eV too high on germanium. Barriers for holes were 0.7 eV too high on average, and Al₂O₃'s and HfO₂'s on silicon 0.9 to 2.3 eV too high. Nine of the alloy channels weren't compared, SiGe among them. The channel's gap, which the barrier for electrons subtracts, is unchecked, as are the density, the permittivity and the bonds.", "properties": {}}, "caveats": ["The potential feels no long-range field, and it sets where the ions near the interface end up, and so the interface's dipole. Melting eight pairs again in r²SCAN moved their mean barriers by up to 0.7 eV, and the standard errors leave that out.", "A stack has a gap if r²SCAN gives it over 0.3 eV at its one k-point. The others are averaged in, and the mean is unsound if they are the majority.", "By our own rule, a cell is partly crystallised if its cations' strongest Bragg peak is over half a perfect crystal's. Glassy ones have 0.15 to 0.4 of it, and some lie between.", "The hybrid's gaps of these glasses can miss those of real films by about 2 eV either way. Silica's is 9.9 eV against a measured 8.9 (Afanas'ev and Stesmans, 2000)."], "this_stack": {"electron_barrier_ev": null, "hole_barrier_ev": null, "r2scan_gap_at_one_k_point_ev": 0.043}, "mean_of_all_stacks": {"electron_barrier_ev": null, "hole_barrier_ev": null, "percent_with_a_gap": 10.0}, "partly_crystallised": false, "strongest_bragg_peak_of_the_cations": 0.23, "mean_atom_of_the_channel_faces": {"bonds_to_insulator_anions": 2.0, "bonds_to_insulator_cations": 0.0, "bonds_along_the_face": 0.0, "share_with_under_four_bonds": 0.0}, "largest_force_left_ev_angstrom": 0.04, "quench_ps": 15.0, "structure_from_learned_potential": {"lattice_angstrom": [[10.99, 0.0, 0.0], [0.0, 10.99, 0.0], [0.0, 0.0, 32.358]], "sites_fractional": [["Si", 0.9819, 0.985, 0.4265], ["Si", 0.2802, 0.2687, 0.4272], ["Si", 0.9893, 0.4881, 0.433], ["Si", 0.2674, 0.7721, 0.4237], ["Si", 0.4736, 0.9803, 0.4297], ["Si", 0.7922, 0.2713, 0.4301], ["Si", 0.4769, 0.481, 0.4247], ["Si", 0.7831, 0.7747, 0.4255], ["Ge", 0.1256, 0.3738, 0.3877], ["Si", 0.3828, 0.1273, 0.3843], ["Ge", 0.1232, 0.8778, 0.383], ["Si", 0.3763, 0.6275, 0.3826], ["Ge", 0.6312, 0.3695, 0.388], ["Si", 0.8823, 0.1297, 0.3836], ["Ge", 0.6246, 0.8756, 0.3871], ["Si", 0.8868, 0.6269, 0.3854], ["Si", 0.0044, 0.2518, 0.3408], ["Ge", 0.2523, 0.0052, 0.3406], ["Si", 0.0021, 0.7498, 0.34], ["Ge", 0.2482, 0.5007, 0.341], ["Si", 0.5059, 0.2505, 0.3412], ["Ge", 0.7499, 0.004, 0.3416], ["Si", 0.5031, 0.7508, 0.3408], ["Ge", 0.7523, 0.5026, 0.3425], ["Si", 0.1236, 0.1264, 0.2972], ["Si", 0.3764, 0.3736, 0.2972], ["Si", 0.1236, 0.6264, 0.2972], ["Si", 0.3764, 0.8736, 0.2972], ["Si", 0.6236, 0.1264, 0.2972], ["Si", 0.8764, 0.3736, 0.2972], ["Si", 0.6236, 0.6264, 0.2972], ["Si", 0.8764, 0.8736, 0.2972], ["Si", 0.9986, 0.0014, 0.2557], ["Si", 0.2514, 0.2486, 0.2557], ["Si", 0.9986, 0.5014, 0.2557], ["Si", 0.2514, 0.7486, 0.2557], ["Si", 0.4986, 0.0014, 0.2557], ["Si", 0.7514, 0.2486, 0.2557], ["Si", 0.4986, 0.5014, 0.2557], ["Si", 0.7514, 0.7486, 0.2557], ["Ge", 0.1236, 0.3736, 0.2132], ["Si", 0.3764, 0.1264, 0.2132], ["Ge", 0.1236, 0.8736, 0.2132], ["Si", 0.3764, 0.6264, 0.2132], ["Ge", 0.6236, 0.3736, 0.2132], ["Si", 0.8764, 0.1264, 0.2132], ["Ge", 0.6236, 0.8736, 0.2132], ["Si", 0.8764, 0.6264, 0.2132], ["Si", 0.9986, 0.2486, 0.1698], ["Ge", 0.2514, 0.0014, 0.1698], ["Si", 0.9986, 0.7486, 0.1698], ["Ge", 0.2514, 0.5014, 0.1698], ["Si", 0.4986, 0.2486, 0.1698], ["Ge", 0.7514, 0.0014, 0.1698], ["Si", 0.4986, 0.7486, 0.1698], ["Ge", 0.7514, 0.5014, 0.1698], ["Si", 0.1236, 0.1264, 0.1274], ["Si", 0.3764, 0.3736, 0.1274], ["Si", 0.1236, 0.6264, 0.1274], ["Si", 0.3764, 0.8736, 0.1274], ["Si", 0.6236, 0.1264, 0.1274], ["Si", 0.8764, 0.3736, 0.1274], ["Si", 0.6236, 0.6264, 0.1274], ["Si", 0.8764, 0.8736, 0.1274], ["Si", 0.9979, 0.0004, 0.0851], ["Si", 0.2535, 0.2473, 0.0834], ["Si", 0.0051, 0.4901, 0.0865], ["Si", 0.2551, 0.7482, 0.0858], ["Si", 0.5011, 0.9986, 0.0845], ["Si", 0.7514, 0.2504, 0.0839], ["Si", 0.4961, 0.5027, 0.0837], ["Si", 0.7534, 0.7486, 0.0859], ["Ge", 0.1234, 0.3678, 0.0391], ["Si", 0.3795, 0.1216, 0.0406], ["Ge", 0.1209, 0.8653, 0.0451], ["Si", 0.3803, 0.6365, 0.0397], ["Ge", 0.6142, 0.3675, 0.0409], ["Si", 0.8841, 0.1313, 0.0411], ["Ge", 0.6278, 0.8712, 0.0417], ["Si", 0.8791, 0.6148, 0.0481], ["Si", 0.0284, 0.2177, 0.9936], ["Ge", 0.237, 0.998, 0.0001], ["Si", 0.0156, 0.716, 0.0058], ["Ge", 0.2362, 0.5203, 0.9985], ["Si", 0.5147, 0.2259, 0.9947], ["Ge", 0.7375, 0.0227, 0.9994], ["Si", 0.5296, 0.7357, 0.9945], ["Ge", 0.7353, 0.5136, 0.0025], ["O", 0.4664, 0.5336, 0.5673], ["O", 0.9671, 0.997, 0.5583], ["O", 0.0388, 0.5355, 0.477], ["O", 0.115, 0.9464, 0.7168], ["Ga", 0.383, 0.8323, 0.8083], ["Ga", 0.4222, 0.385, 0.8209], ["O", 0.9358, 0.3713, 0.8617], ["O", 0.6809, 0.3542, 0.54], ["O", 0.5176, 0.7219, 0.8654], ["O", 0.2463, 0.8626, 0.7748], ["O", 0.1905, 0.6265, 0.892], ["O", 0.3155, 0.6662, 0.8119], ["Ga", 0.1478, 0.6826, 0.8074], ["O", 0.7671, 0.0603, 0.8121], ["O", 0.7738, 0.9927, 0.9462], ["O", 0.092, 0.7375, 0.6804], ["O", 0.1263, 0.1985, 0.6211], ["O", 0.5822, 0.3295, 0.6122], ["Ga", 0.2134, 0.7985, 0.7197], ["O", 0.5089, 0.0228, 0.4763], ["O", 0.9156, 0.7506, 0.7372], ["Ga", 0.152, 0.9985, 0.7697], ["O", 0.5347, 0.0305, 0.5699], ["O", 0.716, 0.5152, 0.8647], ["Ga", 0.0392, 0.9738, 0.8562], ["O", 0.7071, 0.3866, 0.6959], ["Ga", 0.1139, 0.6612, 0.5056], ["O", 0.7386, 0.7164, 0.47], ["O", 0.4645, 0.299, 0.6875], ["O", 0.3181, 0.8447, 0.8647], ["Ga", 0.0576, 0.207, 0.8989], ["Ga", 0.804, 0.752, 0.53], ["O", 0.6955, 0.6212, 0.5404], ["O", 0.6649, 0.6374, 0.7225], ["Ga", 0.1919, 0.2608, 0.7602], ["O", 0.9913, 0.8813, 0.9039], ["Ga", 0.077, 0.3049, 0.5779], ["Ga", 0.9709, 0.4081, 0.8032], ["O", 0.0355, 0.2627, 0.7815], ["O", 0.4385, 0.0548, 0.725], ["O", 0.3897, 0.4925, 0.8672], ["O", 0.9774, 0.7526, 0.5245], ["Ga", 0.7579, 0.0418, 0.702], ["O", 0.9334, 0.1107, 0.8724], ["Ga", 0.5982, 0.6529, 0.4947], ["O", 0.9819, 0.2504, 0.9479], ["Ga", 0.3469, 0.6597, 0.8692], ["Ga", 0.306, 0.9775, 0.9007], ["O", 0.392, 0.5398, 0.7188], ["O", 0.8048, 0.3117, 0.7994], ["O", 0.6796, 0.2233, 0.8811], ["Ga", 0.4354, 0.1162, 0.7807], ["Ga", 0.9276, 0.5468, 0.6225], ["O", 0.4234, 0.8044, 0.5976], ["Ga", 0.2419, 0.5084, 0.7408], ["O", 0.552, 0.8677, 0.6612], ["O", 0.0231, 0.6698, 0.6025], ["O", 0.3698, 0.8753, 0.4348], ["O", 0.0135, 0.0195, 0.7997], ["O", 0.3766, 0.3779, 0.4382], ["Ga", 0.2919, 0.2197, 0.5236], ["Ga", 0.5137, 0.6145, 0.7502], ["O", 0.9189, 0.7794, 0.9762], ["O", 0.7597, 0.5197, 0.6155], ["O", 0.7712, 0.2025, 0.4737], ["Ga", 0.197, 0.0489, 0.606], ["Ga", 0.3257, 0.3827, 0.9069], ["O", 0.9791, 0.2452, 0.5354], ["Ga", 0.4801, 0.9563, 0.6179], ["Ga", 0.802, 0.3431, 0.7403], ["O", 0.4997, 0.802, 0.9515], ["O", 0.8801, 0.8811, 0.4388], ["O", 0.2203, 0.2338, 0.7027], ["Ga", 0.6432, 0.4864, 0.5745], ["Ga", 0.7977, 0.9851, 0.5647], ["O", 0.0295, 0.4095, 0.6201], ["O", 0.5399, 0.5745, 0.6544], ["O", 0.2165, 0.357, 0.5504], ["O", 0.1645, 0.069, 0.8818], ["O", 0.8281, 0.8281, 0.5857], ["Ga", 0.8094, 0.2558, 0.5251], ["O", 0.6233, 0.6246, 0.9878], ["Ga", 0.6584, 0.9285, 0.8089], ["Ga", 0.7088, 0.549, 0.6726], ["O", 0.4317, 0.2644, 0.5507], ["O", 0.3122, 0.4678, 0.9548], ["Ga", 0.0484, 0.0875, 0.5203], ["Ga", 0.3672, 0.1584, 0.6853], ["O", 0.8333, 0.1724, 0.7333], ["Ga", 0.419, 0.4591, 0.6676], ["Ga", 0.3859, 0.6917, 0.5556], ["Ga", 0.9785, 0.861, 0.6971], ["O", 0.4913, 0.9744, 0.8067], ["O", 0.0732, 0.5318, 0.8225], ["O", 0.3029, 0.6276, 0.6377], ["O", 0.7878, 0.4745, 0.953], ["Ga", 0.514, 0.1827, 0.8995], ["O", 0.1252, 0.4612, 0.7016], ["O", 0.9097, 0.474, 0.753], ["O", 0.0688, 0.8002, 0.837], ["O", 0.1402, 0.885, 0.6078], ["O", 0.2019, 0.0915, 0.5477], ["O", 0.2661, 0.9291, 0.9529], ["O", 0.6793, 0.9213, 0.7395], ["Ga", 0.8968, 0.1445, 0.7875], ["O", 0.5231, 0.5362, 0.468], ["O", 0.261, 0.1222, 0.7821], ["O", 0.273, 0.3952, 0.7815], ["O", 0.6497, 0.1129, 0.6671], ["O", 0.2242, 0.6643, 0.5498], ["O", 0.4682, 0.2638, 0.9487], ["O", 0.3579, 0.8084, 0.6936], ["O", 0.244, 0.2077, 0.4711], ["O", 0.1575, 0.3487, 0.8931], ["Ga", 0.9945, 0.5922, 0.7183], ["Ga", 0.1688, 0.7155, 0.6269], ["O", 0.748, 0.1439, 0.5652], ["Ga", 0.4397, 0.7228, 0.6496], ["O", 0.471, 0.0213, 0.9024], ["O", 0.3488, 0.0596, 0.6365], ["O", 0.9583, 0.6052, 0.8999], ["Ga", 0.5003, 0.8942, 0.7168], ["O", 0.1456, 0.648, 0.7501], ["O", 0.3062, 0.3857, 0.6327], ["O", 0.4898, 0.7695, 0.5162], ["Ga", 0.5523, 0.9315, 0.5209], ["Ga", 0.9991, 0.8308, 0.5771], ["Ga", 0.6188, 0.2723, 0.6645], ["O", 0.6798, 0.9364, 0.8691], ["O", 0.6243, 0.1313, 0.9861], ["O", 0.1364, 0.1205, 0.986], ["O", 0.2076, 0.7243, 0.465], ["O", 0.8679, 0.9534, 0.6738], ["O", 0.7184, 0.9048, 0.5213], ["O", 0.7068, 0.7583, 0.8042], ["Ga", 0.7522, 0.7615, 0.7478], ["Ga", 0.6239, 0.6289, 0.834], ["O", 0.882, 0.3864, 0.442], ["O", 0.4978, 0.2626, 0.7917], ["O", 0.5407, 0.5258, 0.7979], ["Ga", 0.7658, 0.3533, 0.8554], ["Ga", 0.7938, 0.5859, 0.9122], ["Ga", 0.7678, 0.0796, 0.8716], ["Ga", 0.3608, 0.4043, 0.5779], ["Ga", 0.1542, 0.3411, 0.6593], ["Ga", 0.5887, 0.2151, 0.5683], ["O", 0.3989, 0.269, 0.8704], ["O", 0.1158, 0.628, 0.9834], ["O", 0.8815, 0.579, 0.6763], ["O", 0.0377, 0.0441, 0.4677], ["Ga", 0.849, 0.852, 0.9325], ["O", 0.4864, 0.7773, 0.7618], ["Ga", 0.5772, 0.8445, 0.9032], ["Ga", 0.0681, 0.4874, 0.8797], ["Ga", 0.0641, 0.7356, 0.8911], ["O", 0.7349, 0.743, 0.9131]]}, "structure_after_r2scan": {"lattice_angstrom": [[10.99, 0.0, 0.0], [0.0, 10.99, 0.0], [0.0, 0.0, 32.358]], "sites_fractional": [["Si", 0.9753, 0.9855, 0.4254], ["Si", 0.2759, 0.2689, 0.4259], ["Si", 0.9828, 0.4885, 0.4309], ["Si", 0.263, 0.7717, 0.4234], ["Si", 0.4684, 0.9803, 0.4283], ["Si", 0.7851, 0.2728, 0.4281], ["Si", 0.4715, 0.482, 0.4239], ["Si", 0.7771, 0.7752, 0.4247], ["Ge", 0.1214, 0.3738, 0.3872], ["Si", 0.379, 0.1277, 0.3838], ["Ge", 0.1193, 0.8782, 0.3829], ["Si", 0.372, 0.6281, 0.3824], ["Ge", 0.6261, 0.3715, 0.3872], ["Si", 0.8779, 0.1307, 0.3829], ["Ge", 0.6202, 0.8759, 0.3865], ["Si", 0.8821, 0.6284, 0.3849], ["Si", 0.0024, 0.2507, 0.3403], ["Ge", 0.2507, 0.0039, 0.3402], ["Si", 0.0003, 0.7492, 0.3398], ["Ge", 0.247, 0.4996, 0.3406], ["Si", 0.5036, 0.2495, 0.3408], ["Ge", 0.7487, 0.0028, 0.341], ["Si", 0.5005, 0.7492, 0.3406], ["Ge", 0.7512, 0.5023, 0.3419], ["Si", 0.1236, 0.1264, 0.2972], ["Si", 0.3764, 0.3736, 0.2972], ["Si", 0.1236, 0.6264, 0.2972], ["Si", 0.3764, 0.8736, 0.2972], ["Si", 0.6236, 0.1264, 0.2972], ["Si", 0.8764, 0.3736, 0.2972], ["Si", 0.6236, 0.6264, 0.2972], ["Si", 0.8764, 0.8736, 0.2972], ["Si", 0.9986, 0.0014, 0.2557], ["Si", 0.2514, 0.2486, 0.2557], ["Si", 0.9986, 0.5014, 0.2557], ["Si", 0.2514, 0.7486, 0.2557], ["Si", 0.4986, 0.0014, 0.2557], ["Si", 0.7514, 0.2486, 0.2557], ["Si", 0.4986, 0.5014, 0.2557], ["Si", 0.7514, 0.7486, 0.2557], ["Ge", 0.1236, 0.3736, 0.2132], ["Si", 0.3764, 0.1264, 0.2132], ["Ge", 0.1236, 0.8736, 0.2132], ["Si", 0.3764, 0.6264, 0.2132], ["Ge", 0.6236, 0.3736, 0.2132], ["Si", 0.8764, 0.1264, 0.2132], ["Ge", 0.6236, 0.8736, 0.2132], ["Si", 0.8764, 0.6264, 0.2132], ["Si", 0.9986, 0.2486, 0.1698], ["Ge", 0.2514, 0.0014, 0.1698], ["Si", 0.9986, 0.7486, 0.1698], ["Ge", 0.2514, 0.5014, 0.1698], ["Si", 0.4986, 0.2486, 0.1698], ["Ge", 0.7514, 0.0014, 0.1698], ["Si", 0.4986, 0.7486, 0.1698], ["Ge", 0.7514, 0.5014, 0.1698], ["Si", 0.1236, 0.1264, 0.1274], ["Si", 0.3764, 0.3736, 0.1274], ["Si", 0.1236, 0.6264, 0.1274], ["Si", 0.3764, 0.8736, 0.1274], ["Si", 0.6236, 0.1264, 0.1274], ["Si", 0.8764, 0.3736, 0.1274], ["Si", 0.6236, 0.6264, 0.1274], ["Si", 0.8764, 0.8736, 0.1274], ["Si", 0.996, 0.0013, 0.0854], ["Si", 0.252, 0.2481, 0.0833], ["Si", 0.0031, 0.4914, 0.0864], ["Si", 0.2525, 0.7507, 0.0858], ["Si", 0.4996, 0.0004, 0.0842], ["Si", 0.7493, 0.2518, 0.0842], ["Si", 0.4947, 0.5036, 0.0841], ["Si", 0.7521, 0.7504, 0.0858], ["Ge", 0.1227, 0.3706, 0.0386], ["Si", 0.3756, 0.1208, 0.0398], ["Ge", 0.1178, 0.868, 0.0447], ["Si", 0.3767, 0.6362, 0.0404], ["Ge", 0.6119, 0.3691, 0.0411], ["Si", 0.8811, 0.1325, 0.0411], ["Ge", 0.6267, 0.874, 0.0407], ["Si", 0.8754, 0.6149, 0.048], ["Si", 0.0249, 0.2205, 0.9952], ["Ge", 0.2312, 0.0001, 0.9992], ["Si", 0.011, 0.7183, 0.0068], ["Ge", 0.2317, 0.5265, 0.9984], ["Si", 0.5091, 0.2295, 0.9959], ["Ge", 0.7313, 0.0324, 0.9986], ["Si", 0.5245, 0.7341, 0.997], ["Ge", 0.7313, 0.5145, 0.0029], ["O", 0.4504, 0.5344, 0.567], ["O", 0.9523, 0.9957, 0.5565], ["O", 0.032, 0.5352, 0.4752], ["O", 0.09, 0.9514, 0.718], ["Ga", 0.363, 0.8386, 0.807], ["Ga", 0.4033, 0.3896, 0.8203], ["O", 0.9179, 0.3769, 0.8613], ["O", 0.6665, 0.3551, 0.5395], ["O", 0.5051, 0.7145, 0.8676], ["O", 0.2282, 0.8712, 0.7739], ["O", 0.1738, 0.6318, 0.8893], ["O", 0.2981, 0.6726, 0.8106], ["Ga", 0.1295, 0.6824, 0.8082], ["O", 0.7494, 0.058, 0.8185], ["O", 0.7706, 0.0022, 0.9434], ["O", 0.073, 0.7461, 0.6804], ["O", 0.1069, 0.1992, 0.6205], ["O", 0.5678, 0.3322, 0.6112], ["Ga", 0.1926, 0.806, 0.7198], ["O", 0.502, 0.0245, 0.475], ["O", 0.8899, 0.755, 0.7364], ["Ga", 0.1294, 0.004, 0.7704], ["O", 0.5162, 0.0312, 0.5686], ["O", 0.7012, 0.5162, 0.8649], ["Ga", 0.0202, 0.9811, 0.8569], ["O", 0.6879, 0.3901, 0.6965], ["Ga", 0.1042, 0.6605, 0.504], ["O", 0.7297, 0.7176, 0.4695], ["O", 0.442, 0.3066, 0.6854], ["O", 0.3076, 0.8487, 0.8639], ["Ga", 0.0476, 0.206, 0.9019], ["Ga", 0.7916, 0.7509, 0.5289], ["O", 0.6822, 0.621, 0.5397], ["O", 0.644, 0.6421, 0.7229], ["Ga", 0.1705, 0.2649, 0.7602], ["O", 0.9762, 0.8841, 0.9031], ["Ga", 0.0593, 0.3062, 0.5774], ["Ga", 0.9515, 0.4094, 0.8037], ["O", 0.0132, 0.2658, 0.7804], ["O", 0.4198, 0.061, 0.7243], ["O", 0.3668, 0.4995, 0.8645], ["O", 0.9654, 0.7485, 0.524], ["Ga", 0.7364, 0.0461, 0.7008], ["O", 0.9172, 0.1164, 0.8751], ["Ga", 0.5875, 0.6552, 0.4936], ["O", 0.9726, 0.2548, 0.9498], ["Ga", 0.331, 0.6661, 0.8684], ["Ga", 0.2924, 0.982, 0.9009], ["O", 0.3694, 0.5447, 0.7192], ["O", 0.7828, 0.311, 0.8008], ["O", 0.665, 0.225, 0.8843], ["Ga", 0.4155, 0.1202, 0.7803], ["Ga", 0.9088, 0.5484, 0.6229], ["O", 0.404, 0.8057, 0.5971], ["Ga", 0.219, 0.5135, 0.7411], ["O", 0.532, 0.8717, 0.6603], ["O", 0.0077, 0.6697, 0.603], ["O", 0.366, 0.8744, 0.4341], ["O", 0.9921, 0.0252, 0.8008], ["O", 0.371, 0.3789, 0.4368], ["Ga", 0.2773, 0.2203, 0.523], ["Ga", 0.4923, 0.6185, 0.7501], ["O", 0.9142, 0.7815, 0.9766], ["O", 0.7405, 0.5238, 0.6158], ["O", 0.76, 0.205, 0.4719], ["Ga", 0.1795, 0.0509, 0.6053], ["Ga", 0.3094, 0.3927, 0.906], ["O", 0.9624, 0.245, 0.535], ["Ga", 0.461, 0.9592, 0.6168], ["Ga", 0.7786, 0.3437, 0.7419], ["O", 0.4894, 0.8013, 0.9538], ["O", 0.8736, 0.8818, 0.4381], ["O", 0.2001, 0.2375, 0.7023], ["Ga", 0.6275, 0.4875, 0.574], ["Ga", 0.7836, 0.9845, 0.564], ["O", 0.0094, 0.4103, 0.6195], ["O", 0.5201, 0.5794, 0.6548], ["O", 0.1994, 0.3564, 0.5496], ["O", 0.1494, 0.0724, 0.8813], ["O", 0.8154, 0.8273, 0.5847], ["Ga", 0.7934, 0.2562, 0.5237], ["O", 0.6213, 0.627, 0.9868], ["Ga", 0.6366, 0.9338, 0.8163], ["Ga", 0.6889, 0.5529, 0.6733], ["O", 0.4156, 0.2661, 0.5508], ["O", 0.302, 0.4845, 0.9519], ["Ga", 0.034, 0.0888, 0.5193], ["Ga", 0.3477, 0.1638, 0.6847], ["O", 0.8064, 0.1724, 0.7355], ["Ga", 0.3922, 0.4702, 0.6668], ["Ga", 0.3725, 0.6927, 0.5546], ["Ga", 0.9561, 0.8657, 0.697], ["O", 0.4732, 0.9786, 0.806], ["O", 0.057, 0.5318, 0.8222], ["O", 0.2855, 0.6306, 0.6397], ["O", 0.7778, 0.4712, 0.9525], ["Ga", 0.4966, 0.1948, 0.9024], ["O", 0.1031, 0.4648, 0.7018], ["O", 0.8857, 0.4764, 0.7542], ["O", 0.0519, 0.8038, 0.8361], ["O", 0.1257, 0.8853, 0.6064], ["O", 0.1864, 0.093, 0.5472], ["O", 0.2468, 0.9262, 0.9515], ["O", 0.6579, 0.9258, 0.7362], ["Ga", 0.8689, 0.1454, 0.7902], ["O", 0.5151, 0.5358, 0.4677], ["O", 0.2409, 0.1265, 0.7816], ["O", 0.2528, 0.399, 0.7809], ["O", 0.63, 0.1197, 0.6659], ["O", 0.2118, 0.6607, 0.5488], ["O", 0.4575, 0.2766, 0.9513], ["O", 0.3367, 0.8166, 0.6931], ["O", 0.2372, 0.2088, 0.47], ["O", 0.1426, 0.3512, 0.8933], ["Ga", 0.9696, 0.595, 0.7202], ["Ga", 0.151, 0.7182, 0.6282], ["O", 0.7306, 0.1423, 0.563], ["Ga", 0.4222, 0.7289, 0.6499], ["O", 0.4467, 0.0398, 0.9033], ["O", 0.3307, 0.0639, 0.6356], ["O", 0.9443, 0.6076, 0.8992], ["Ga", 0.4821, 0.9005, 0.7164], ["O", 0.1219, 0.6529, 0.7504], ["O", 0.2834, 0.3914, 0.6316], ["O", 0.4779, 0.7702, 0.5158], ["Ga", 0.539, 0.9328, 0.5199], ["Ga", 0.9856, 0.8291, 0.5759], ["Ga", 0.5974, 0.279, 0.6644], ["O", 0.6526, 0.9378, 0.8744], ["O", 0.6184, 0.1374, 0.9824], ["O", 0.1325, 0.1245, 0.984], ["O", 0.2026, 0.7279, 0.4655], ["O", 0.8503, 0.962, 0.6726], ["O", 0.7045, 0.9038, 0.5209], ["O", 0.6836, 0.7652, 0.8052], ["Ga", 0.7267, 0.7703, 0.7484], ["Ga", 0.6084, 0.627, 0.8338], ["O", 0.8755, 0.387, 0.4401], ["O", 0.4755, 0.2679, 0.79], ["O", 0.5238, 0.5283, 0.7971], ["Ga", 0.7495, 0.3513, 0.8576], ["Ga", 0.7822, 0.5835, 0.9127], ["Ga", 0.7525, 0.0764, 0.8827], ["Ga", 0.3427, 0.4059, 0.5773], ["Ga", 0.1328, 0.3437, 0.6592], ["Ga", 0.5733, 0.2173, 0.5677], ["O", 0.3879, 0.2811, 0.8706], ["O", 0.1102, 0.6322, 0.9831], ["O", 0.8627, 0.5815, 0.6765], ["O", 0.0311, 0.044, 0.4669], ["Ga", 0.8412, 0.8544, 0.9348], ["O", 0.4658, 0.7819, 0.7608], ["Ga", 0.5738, 0.8223, 0.9065], ["Ga", 0.0527, 0.4887, 0.8798], ["Ga", 0.0477, 0.7393, 0.8903], ["O", 0.7294, 0.7432, 0.9142]]}, "definitions": "The barrier for holes is the channel's valence edge less the insulator's, and that for electrons is the insulator's conduction edge less the channel's. By our own rule, the glass's valence edge passes over one filled level for every 20 anions, which in oxides usually puts it 0.2 to 0.7 eV under the highest, and with nitrogen can put it further. Its conduction edge passes over up to as many empty levels that are spread over fewer than ten atoms.", "notes_on_the_results": {"why_null": "Most of this design's stacks have no gap, so charge can cross their interfaces and pin the line-up. The mean barriers are left null, as are those of each stack with no gap."}, "run_times": ["r²SCAN and HSE06 on the channel's crystal in our DFT code (8 atoms): 120 s on 16 vCPUs (Intel Xeon).", "melt, quench and vibrations of the glass with PET-MAD, 6 runs (125 atoms): 2,142 to 2,286 s each on 4 vCPUs (AMD EPYC).", "r²SCAN relaxation of the glass in our DFT code, 6 runs (125 atoms): 135 to 645 s each on 16 vCPUs (AMD EPYC, Intel Xeon).", "levels of the glass in our DFT code, once with HSE06 and twice with dielectric-dependent PBE0, 6 runs (125 atoms): 434 to 827 s each on 16 vCPUs (AMD EPYC).", "melt and quench of the insulator on the channel with PET-MAD, 10 runs (244 atoms): 717 to 1,401 s each on 16 vCPUs (AMD EPYC, Intel Xeon).", "r²SCAN relaxation of the stack in our DFT code, 10 runs (244 atoms): 132 to 414 s each on 16 vCPUs (AMD EPYC, Intel Xeon)."]}